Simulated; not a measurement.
{"material": "amorphous SiO₂/largely crystalline HfO₂ with an oxide layer of 75% Ba and 25% Nb", "family": "dipole layers between amorphous silica and largely crystalline hafnia", "design": {"dopant": "Nb", "codopant": "Ba", "share": 75}, "added_cations_1e14_per_cm2": {"Ba": 5.44, "Nb": 1.81}, "method": "Learned potentials made this structure. NEP89 quenched the two films, and PET-MAD relaxed them, and then, with every mass set to 25 u, melted the middle of the stack at 5000 K, held it at 3200 K for 4.5 ps, cooled it to 1400 K in 9 ps and then to 100 K, and relaxed it. r²SCAN at 500 eV (PAW, Γ point, dipole correction) then relaxed it for up to 12 steps, towards 0.12 eV/Å. Atoms tagged 0 stayed where the potentials put them, and those tagged 2 moved as one body. The undoped stacks' and crystalline oxides' values were calculated beforehand in the DFT code, with the same PAW files. A threshold shift is the vacuum step of a blank, which is the same stack with a layer of HfO₂, less this stack's.", "check_against_measurements": "This method missed its check: for six elements, differences between mean shifts were 0.32 V off, where 0.25 was allowed and predicting no change gives 0.44. That supports a large change's direction, and not its size. The other quantities are unchecked. No measured shift was compared for Ba. No measured shift was compared for Nb.", "limits": "There is no silicon channel, gate metal or fixed charge, and the layer was put at the interface by hand. The potentials have no explicit long-range electrostatics. PET-MAD's energies favour large dipoles more than r²SCAN's do, so it probably exaggerates differences between layers. The slab's free faces can set its gap. The melt's height is fixed by an assumed volume for each oxide, which the added thickness mostly repeats.", "note": "This is one small glass. Its step scatters from glass to glass by 0.6 to 1.2 V, depending on the layer, so only the mean of many is a prediction. A state's shares are as the DFT code divides it among the atoms, and another division would give other shares.", "zero_of_the_shifts": "The blank only adds HfO₂ to HfO₂, which should shift nothing, yet its vacuum step lies 0.26 ± 0.05 V from that of the stack with no layer, for an unknown cause. So the zero of these shifts is unsure by about that much, and those from the blank were mostly more negative than the measured ones.", "threshold_shift_of_all_cells_V": {"mean": -1.18, "standard_error": 0.075, "cells": 127, "mean_from_the_stack_with_no_layer": -0.92}, "r2SCAN": {"vacuum_step_hafnia_less_silica_eV": 0.415, "slab_gap_eV": 3.393, "highest_filled_state_shares": {"O": 0.95, "Si": 0.0, "Hf": 0.05, "Ba": 0.0, "Nb": 0.0}, "lowest_empty_state_shares": {"O": 0.36, "Si": 0.0, "Hf": 0.1, "Ba": 0.01, "Nb": 0.53}, "threshold_shift_V": -1.182, "largest_force_left_eV_per_angstrom": 0.084, "dopants": {"Ba": {"effective_coordination_number": 5.88, "oxygen_bond_angstrom": 2.752, "share_of_its_oxygens_on_Si": 0.47, "share_of_its_oxygens_on_Hf": 0.53}, "Nb": {"effective_coordination_number": 4.88, "oxygen_bond_angstrom": 1.934, "share_of_its_oxygens_on_Si": 0.0, "share_of_its_oxygens_on_Hf": 0.91}}, "Si_O_Si_bridges": 45, "oxygens_on_one_Si": 7, "O_O_bonds": 0}, "structure_from_the_learned_potentials": {"cell_angstrom": [10.5, 10.5, 30.0], "elements": "O Si Si O O Si Si O O Si O O O O O O Si Si O O O O O Si O O O O O Si O O Si Si Si O O O O O Si O Si O O Si O Si O O O O O O Si Si Si O Si O Si O O O O O Si Si Si O O O O O Hf O O O O O Hf O Hf O Hf O O O O Hf O O O O O Hf O Hf Hf O Hf O O Hf Hf O O O O Hf O O Hf O O Hf Hf O Hf Hf O Hf Hf O O O Hf O O O O Hf O Hf O O Hf Hf O O O O O O Ba O O Ba O O Ba O O O O Nb Ba Ba Nb Ba O O O", "tags": "1000100101101101111100110000111110100111001011001001100111001011001001112222122121212212112222211222212112121122122112121111112121122112221111111111111111111111111", "positions_angstrom": [[2.381, 3.234, 10.883], [0.858, 0.258, 6.693], [0.683, 7.931, 6.345], [0.767, 7.976, 7.976], [6.574, 4.462, 13.333], [5.648, 7.048, 6.6], [1.409, 3.101, 6.758], [4.145, 8.607, 15.206], [6.904, 7.275, 5.548], [2.689, 4.581, 11.705], [2.089, 9.835, 11.822], [8.52, 2.298, 8.221], [8.503, 3.507, 10.867], [10.34, 6.24, 14.213], [2.857, 6.079, 8.065], [1.107, 4.263, 15.233], [3.796, 7.493, 14.083], [5.092, 4.73, 13.789], [1.322, 9.779, 14.304], [10.168, 0.232, 12.342], [10.346, 3.455, 6.5], [1.143, 9.414, 5.811], [3.806, 8.165, 12.574], [0.791, 9.586, 12.825], [4.306, 6.373, 5.944], [8.108, 4.556, 6.999], [7.948, 8.412, 7.632], [8.141, 2.042, 5.748], [8.447, 1.107, 10.481], [7.644, 2.497, 9.671], [0.203, 4.409, 9.925], [2.107, 8.323, 9.895], [5.874, 0.184, 10.682], [8.178, 8.204, 6.012], [9.91, 0.564, 10.752], [1.36, 10.481, 8.216], [1.685, 6.778, 5.818], [1.495, 4.89, 12.728], [6.5, 9.485, 9.664], [4.254, 10.249, 10.657], [8.206, 0.493, 6.301], [6.148, 6.028, 7.748], [1.129, 3.064, 9.854], [6.993, 0.261, 7.396], [4.994, 6.383, 14.027], [3.368, 8.968, 11.132], [1.627, 2.932, 8.345], [8.802, 3.104, 6.824], [10.19, 9.623, 9.998], [5.395, 8.51, 7.329], [6.852, 3.969, 9.25], [0.456, 1.687, 10.292], [4.272, 7.692, 10.133], [9.749, 0.4, 6.816], [2.838, 5.842, 6.471], [1.268, 5.461, 14.219], [9.261, 4.905, 10.488], [9.385, 5.911, 11.741], [6.639, 9.308, 8.065], [1.596, 1.596, 6.125], [9.6, 7.006, 12.959], [2.412, 4.269, 6.186], [6.294, 0.05, 12.206], [6.189, 1.678, 10.033], [9.667, 7.594, 5.822], [8.064, 9.692, 5.306], [3.022, 6.857, 9.507], [0.899, 9.18, 9.066], [7.376, 5.182, 8.316], [8.463, 5.859, 9.369], [0.156, 8.13, 12.461], [2.675, 5.783, 10.631], [4.572, 6.58, 22.882], [4.242, 8.329, 24.693], [3.093, 10.08, 24.267], [7.051, 4.83, 24.647], [8.177, 7.462, 13.453], [9.495, 8.333, 24.69], [7.093, 10.083, 22.687], [5.589, 5.339, 17.916], [0.43, 1.33, 23.161], [0.853, 6.89, 18.96], [5.686, 4.829, 23.168], [6.964, 8.123, 16.604], [3.096, 3.079, 24.265], [1.798, 4.835, 24.643], [7.798, 2.748, 15.562], [7.099, 6.574, 22.685], [2.499, 4.611, 17.525], [1.527, 9.974, 20.616], [4.569, 3.08, 22.874], [4.568, 10.083, 22.882], [9.82, 6.583, 22.877], [1.797, 1.33, 24.633], [9.494, 4.835, 24.694], [4.561, 9.598, 19.739], [7.896, 6.9, 19.19], [8.349, 6.58, 24.27], [5.684, 1.332, 23.172], [9.492, 1.326, 24.689], [8.348, 3.081, 24.275], [5.906, 1.24, 21.012], [1.844, 3.084, 22.681], [9.949, 1.093, 19.062], [5.631, 6.406, 19.604], [7.1, 3.08, 22.689], [6.128, 0.545, 16.2], [9.82, 3.084, 22.885], [6.776, 2.693, 18.367], [8.353, 8.629, 18.015], [9.814, 10.08, 22.872], [7.053, 8.33, 24.639], [7.101, 3.108, 20.423], [1.844, 10.077, 22.68], [1.848, 6.58, 22.68], [7.383, 10.254, 20.631], [9.66, 5.761, 19.448], [4.238, 1.334, 24.693], [5.41, 9.232, 16.796], [3.096, 6.579, 24.268], [1.268, 2.415, 18.774], [4.298, 4.096, 17.133], [1.953, 6.747, 20.556], [2.05, 1.753, 16.322], [0.647, 5.148, 20.912], [0.461, 1.125, 20.974], [0.435, 4.834, 23.166], [5.861, 8.54, 20.949], [1.801, 8.332, 24.637], [8.688, 0.148, 17.455], [0.586, 8.294, 21.137], [8.347, 10.079, 24.269], [7.05, 1.334, 24.648], [0.715, 3.599, 17.118], [5.849, 4.688, 20.873], [4.24, 4.826, 24.688], [0.434, 8.334, 23.162], [5.682, 8.331, 23.169], [8.626, 4.233, 20.152], [3.194, 0.633, 20.014], [3.717, 5.955, 20.033], [8.391, 1.486, 20.308], [6.423, 10.011, 18.796], [4.865, 7.992, 18.437], [7.659, 2.048, 13.088], [2.437, 6.632, 14.489], [3.664, 10.083, 17.628], [8.035, 5.86, 15.823], [9.547, 2.398, 17.564], [4.566, 3.966, 15.128], [1.499, 8.138, 16.822], [9.064, 9.6, 19.748], [1.069, 10.321, 18.574], [4.058, 4.411, 12.533], [9.618, 7.765, 16.939], [2.605, 1.155, 17.989], [3.315, 0.787, 14.217], [3.105, 3.387, 20.537], [7.551, 1.683, 17.001], [6.52, 7.093, 11.667], [9.945, 4.998, 17.65], [4.057, 2.401, 18.143], [3.041, 8.551, 20.45]]}, "structure_after_r2SCAN": {"cell_angstrom": [10.5, 10.5, 30.0], "elements": "O Si Si O O Si Si O O Si O O O O O O Si Si O O O O O Si O O O O O Si O O Si Si Si O O O O O Si O Si O O Si O Si O O O O O O Si Si Si O Si O Si O O O O O Si Si Si O O O O O Hf O O O O O Hf O Hf O Hf O O O O Hf O O O O O Hf O Hf Hf O Hf O O Hf Hf O O O O Hf O O Hf O O Hf Hf O Hf Hf O Hf Hf O O O Hf O O O O Hf O Hf O O Hf Hf O O O O O O Ba O O Ba O O Ba O O O O Nb Ba Ba Nb Ba O O O", "tags": "1000100101101101111100110000111110100111001011001001100111001011001001112222122121212212112222211222212112121122122112121111112121122112221111111111111111111111111", "positions_angstrom": [[2.438, 3.243, 10.818], [0.858, 0.258, 6.693], [0.683, 7.931, 6.345], [0.767, 7.976, 7.976], [6.684, 4.541, 13.198], [5.648, 7.048, 6.6], [1.409, 3.101, 6.758], [4.235, 8.65, 15.056], [6.904, 7.275, 5.548], [2.774, 4.592, 11.625], [2.122, 9.929, 11.716], [8.52, 2.298, 8.221], [8.521, 3.529, 10.853], [10.412, 6.283, 14.11], [2.857, 6.079, 8.065], [1.143, 4.29, 15.101], [3.851, 7.534, 13.956], [5.191, 4.783, 13.633], [1.435, 9.786, 14.231], [10.191, 0.22, 12.325], [10.346, 3.455, 6.5], [1.143, 9.414, 5.811], [3.806, 8.216, 12.458], [0.875, 9.621, 12.766], [4.306, 6.373, 5.944], [8.108, 4.556, 6.999], [7.948, 8.412, 7.632], [8.141, 2.042, 5.748], [8.455, 1.128, 10.494], [7.662, 2.515, 9.681], [0.22, 4.407, 9.913], [2.119, 8.334, 9.874], [5.858, 0.22, 10.637], [8.178, 8.204, 6.012], [9.917, 0.572, 10.75], [1.36, 10.481, 8.216], [1.685, 6.778, 5.818], [1.586, 4.887, 12.65], [6.532, 9.504, 9.66], [4.255, 10.298, 10.512], [8.206, 0.493, 6.301], [6.148, 6.028, 7.748], [1.145, 3.065, 9.855], [6.993, 0.261, 7.396], [5.054, 6.435, 13.85], [3.383, 9.028, 11.044], [1.627, 2.932, 8.345], [8.802, 3.104, 6.824], [10.171, 9.638, 9.964], [5.395, 8.51, 7.329], [6.852, 3.969, 9.25], [0.47, 1.696, 10.308], [4.307, 7.745, 10.032], [9.749, 0.4, 6.816], [2.838, 5.842, 6.471], [1.333, 5.501, 14.117], [9.283, 4.922, 10.47], [9.445, 5.966, 11.675], [6.639, 9.308, 8.065], [1.596, 1.596, 6.125], [9.694, 7.075, 12.875], [2.412, 4.269, 6.186], [6.21, 0.081, 12.178], [6.207, 1.695, 9.994], [9.667, 7.594, 5.822], [8.064, 9.692, 5.306], [3.056, 6.887, 9.477], [0.899, 9.18, 9.066], [7.376, 5.182, 8.316], [8.479, 5.857, 9.338], [0.291, 8.152, 12.358], [2.723, 5.813, 10.587], [4.636, 6.673, 22.679], [4.306, 8.423, 24.49], [3.158, 10.173, 24.064], [7.115, 4.923, 24.444], [8.288, 7.6, 13.342], [9.559, 8.426, 24.487], [7.158, 10.176, 22.484], [5.643, 5.449, 17.714], [0.494, 1.423, 22.958], [0.914, 6.982, 18.78], [5.751, 4.922, 22.966], [7.051, 8.219, 16.393], [3.161, 3.173, 24.062], [1.863, 4.928, 24.44], [7.829, 2.921, 15.45], [7.164, 6.667, 22.482], [2.561, 4.745, 17.334], [1.598, 10.067, 20.426], [4.634, 3.173, 22.671], [4.632, 10.176, 22.68], [9.885, 6.677, 22.674], [1.861, 1.423, 24.43], [9.558, 4.928, 24.491], [4.628, 9.71, 19.55], [7.971, 7.012, 18.957], [8.414, 6.674, 24.067], [5.749, 1.425, 22.969], [9.556, 1.419, 24.486], [8.412, 3.174, 24.072], [5.96, 1.304, 20.795], [1.908, 3.177, 22.478], [10.008, 1.187, 18.888], [5.69, 6.511, 19.411], [7.164, 3.174, 22.486], [6.192, 0.662, 15.955], [9.884, 3.177, 22.682], [6.819, 2.785, 18.203], [8.459, 8.738, 17.784], [9.878, 10.173, 22.669], [7.117, 8.423, 24.436], [7.166, 3.201, 20.254], [1.908, 10.17, 22.477], [1.913, 6.673, 22.478], [7.447, 10.34, 20.432], [9.718, 5.875, 19.295], [4.303, 1.428, 24.49], [5.521, 9.335, 16.636], [3.16, 6.672, 24.065], [1.34, 2.525, 18.603], [4.345, 4.201, 16.953], [2.022, 6.84, 20.367], [2.1, 1.829, 16.138], [0.712, 5.24, 20.713], [0.525, 1.216, 20.771], [0.499, 4.927, 22.963], [5.927, 8.632, 20.735], [1.865, 8.425, 24.434], [8.753, 0.253, 17.222], [0.651, 8.39, 20.93], [8.412, 10.173, 24.066], [7.114, 1.428, 24.445], [0.766, 3.699, 16.994], [5.913, 4.785, 20.658], [4.305, 4.919, 24.485], [0.498, 8.427, 22.959], [5.746, 8.424, 22.966], [8.672, 4.339, 19.96], [3.256, 0.736, 19.805], [3.786, 6.058, 19.83], [8.448, 1.577, 20.115], [6.494, 10.107, 18.562], [4.925, 8.105, 18.237], [7.686, 2.04, 13.102], [2.51, 6.663, 14.38], [3.745, 10.215, 17.387], [8.086, 5.907, 15.752], [9.608, 2.488, 17.384], [4.634, 4.015, 14.948], [1.638, 8.208, 16.707], [9.132, 9.714, 19.53], [1.136, 10.417, 18.38], [4.183, 4.437, 12.368], [9.727, 7.892, 16.707], [2.658, 1.248, 17.805], [3.496, 0.772, 14.174], [3.18, 3.476, 20.352], [7.595, 1.787, 16.84], [6.6, 7.228, 11.629], [10.006, 5.103, 17.501], [4.104, 2.521, 17.951], [3.103, 8.648, 20.206]]}, "run_times": ["melt and quench of 2 cells with the learned potential PET-MAD, 64 runs (163 atoms): 2,901 to 10,385 s each on 4 vCPUs (AMD EPYC, Intel Xeon).", "r²SCAN relaxation, 127 runs (163 atoms): 127 to 1,508 s each on 16 vCPUs (AMD EPYC, Intel Xeon).", "HSE06 single point, 4 runs (163 atoms): 476 to 915 s each on 16 vCPUs (AMD EPYC, Intel Xeon)."]}